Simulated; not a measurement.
{"subject": "Diffusion of one Sb adatom on bare β-Mo₂N(001)", "series": ["Adatoms on bare β-Mo₂N(001), in which the adatom changes", "Sb adatoms on bare faces of compounds and semiconductors, in which the substrate changes"], "substrate": "The cell has Mo₆₄N₃₂ and one adatom, in 12.01 × 12.01 Å at 90°, and is 21.9 Å high. The slab was cut from the bulk crystal, with 4 atomic layers. The lowest 2 are held at the bulk's places. The best arrangements from annealing with the learned potential PET-MAD-S were at most 0.01 eV lower in DFT. Its lattice constants are r²SCAN+rVV10's. In r²SCAN+rVV10 this slab is slightly lower with weak magnetic moments, which may be an artefact of the functional. The clean slab was relaxed in each semilocal method, also from one random shake, which found nothing lower by over 0.02 eV.", "method": {"rev-vdW-DF2": "Plane-wave PAW in the DFT code, with a cutoff of 510 eV (the middle of a smooth one), 3 × 3 k-points centred on Γ, Gaussian smearing of 0.15 eV extrapolated to zero, and a dipole correction. Sites and saddles were run without spin, unless a test of each found a lower magnetic state. Each site and saddle is converged to 0.03 eV/Å on DFT's own forces, and each saddle's DFT curvature along its path is negative or nearly zero, unless a doubt says otherwise. Forces had an SCF tolerance of 1e-6 eV an atom, which is looser than the default. Each energy had the default, and the program's search for lower electronic states. In a magnetic slab that search keeps the order of the slab's moments.", "r²SCAN+rVV10": "Converged in the same way in the same cell, with a cutoff of 510 eV. Its points began at rev-vdW-DF2's, and it had no search of its own for other sites or paths.", "RPBE": "Converged in the same way in the same cell, with a cutoff of 510 eV. Its points began at rev-vdW-DF2's, and it had no search of its own for other sites or paths.", "search": "The learned potential PET-MAD-S v1.6.0 and then PET-OMAD-S v1.0.0, corrected to this case's 19 rev-vdW-DF2 points, proposed the structures. From 9 unlike places it found 2 sites and traced 1 path between sites. Exchange with the surface's atoms isn't covered. Every energy here is DFT's, but which sites a saddle joins, and the stability of each point in other directions, rest on that corrected potential.", "left_out": "The energies have no zero-point or thermal part, and no spin–orbit coupling. The cell is neutral, and the surface has no defects but those named."}, "known_errors": ["Against 87 measured barriers on flat faces, mostly of metals, r²SCAN+rVV10's median error is 26% (0.08 eV), more often too high than too low, which misses our mark of 20%. Between cases that share an adatom or a substrate and differ by over 0.1 eV, it has the right order in 169 of 186 pairs, with a mean error of 47% of the mean difference. The measurements have errors too, and those of different laboratories sometimes differ severalfold. Only 9 of them aren't on metals (Ge(001), Si(001), TiO2(110), graphene), and there the median error is 31% (0.09 eV), or 26% in PBEsol.", "Against 26 measured adsorption energies of metal atoms, nearly all on metals, r²SCAN+rVV10's median error is 26% (0.53 eV; always guessing the measured median gives 15%), and it binds too strongly in 21. That misses our mark of 10%.", "A harder search from other starts, begun on another potential, was made for 19 random cases of this sort (4 slower ones, on the less symmetric faces above all, had not ended, and may do worse). It changed 1 of 18 barriers by over 0.03 eV (+0.12 eV), and 3 more had a value in only one of the searches. Rearranged structures are only met by chance, and it met one over 0.1 eV below the usual search's lowest in 4 of those cases. In one its lowest site was 0.1 eV (3%) lower.", "Thicker or wider slabs of this sort weren't tried with an adatom."], "meanings": "An adsorption energy is from the clean slab and the free atom, and is negative where the atom binds. A barrier for hopping is the highest saddle on the lowest route that was found from the adatom's lowest site to a copy of it, less that site's energy. A structure counts as rearranged, and not as a site, if an atom of the slab has left its place, or if the adatom lies over 2 Å below where it would touch the slab from above (by covalent radii).", "doubts": ["Some of these results are doubtful; see the notes after them."], "energies_eV": {"barrier for hopping, in the easiest direction": {"rev-vdW-DF2": 1.689, "r²SCAN+rVV10": 1.811, "RPBE": 1.643}, "adsorption energy": {"rev-vdW-DF2": -4.675, "r²SCAN+rVV10": -4.722, "RPBE": -3.822}}, "agreement_between_methods": ["The barrier for hopping spans 0.168 eV among these 3 methods, or 10% of their mean size.", "The adsorption energy spans 0.900 eV among these 3 methods, or 20% of their mean size.", "They agree on the sign of each energy that more than one of them gives."], "rates_per_second": {"about": "At 25, 100, 250 and 400 °C, for crossing one copy of that saddle from the site that its barrier counts from, by transition-state theory with no tunnelling or recrossing. Every method takes rev-vdW-DF2's prefactors, which treat the adatom alone, on a held slab, as a quantum harmonic oscillator. The prefactors haven't been checked against measurements, and an error of 0.1 eV in a barrier changes a rate 49-fold at 25 °C and 5.6-fold at 400 °C.", "hopping, in the easiest direction": {"prefactor": "4.2e12, 4.2e12, 4.2e12, 4.2e12 (from vibrations of 2.6, 3.2 and 4.1 THz at the site, and 2.1 and 3.9 THz across the saddle)", "rev-vdW-DF2": "1.2e-16, 6.5e-11, 2.2e-4, 9.5e-1", "r²SCAN+rVV10": "1.0e-18, 1.5e-12, 1.5e-5, 1.2e-1", "RPBE": "7.1e-16, 2.7e-10, 6.2e-4, 2.1e0", "fastest_over_slowest": "6.9e2, 1.9e2, 42, 18"}}, "routes_in_rev-vdW-DF2": {"barrier for hopping, in the easiest direction": "Routes of this height span the whole plane. On the corrected potential one of them has 2 moves, of 3.0 and 3.0 Å, and advances by (3.0, 3.0) Å."}, "sites_and_saddles_in_rev-vdW-DF2": {"lowest site": {"nearest_neighbours_A": "2 Mo at 2.82, 2 Mo at 2.87", "height_over_the_clean_slab's_outermost_atom_A": 1.66, "most_displaced_atom_of_the_slab": "N, by 0.08 Å", "adatom's_Bader_charge_e": -0.35, "adatom's_Hirshfeld_moment_muB": 0.0, "change_in_the_work_function_eV": 0.24, "atoms_around_the_adatom_A": "Sb 0.00 0.00 0.00; Mo -1.46 1.46 -1.91; Mo 1.46 -1.46 -1.91; Mo 1.46 1.46 -1.98; Mo -1.46 -1.46 -1.98; N 3.06 0.00 -1.71; N -3.06 0.00 -1.71; N 0.00 3.06 -1.71; N 0.00 -3.06 -1.71; Mo 0.00 0.00 -3.74"}, "saddle of the hop": {"energy_over_the_lowest_site_eV": 1.689, "nearest_neighbours_A": "1 N at 2.53, 1 Mo at 2.79, 1 Mo at 2.80", "height_over_the_clean_slab's_outermost_atom_A": 1.99, "most_displaced_atom_of_the_slab": "N, by 0.31 Å", "adatom's_Bader_charge_e": -0.11, "adatom's_Hirshfeld_moment_muB": 0.0, "change_in_the_work_function_eV": 0.17, "adatom's_rough_share_of_the_motion_along_the_path": 0.95, "atoms_around_the_adatom_A": "Sb 0.00 0.00 0.00; N -1.06 0.07 -2.30; Mo 0.50 -1.42 -2.35; Mo 0.55 1.60 -2.23; Mo -2.55 -1.50 -2.27; Mo -2.53 1.56 -2.35; N 2.01 -2.97 -2.01; N 2.02 3.10 -1.95"}, "other site 1": {"energy_over_the_lowest_site_eV": 1.479, "nearest_neighbours_A": "1 N at 2.28, 2 Mo at 3.02, 2 Mo at 3.05", "height_over_the_clean_slab's_outermost_atom_A": 1.83, "most_displaced_atom_of_the_slab": "N, by 0.45 Å", "adatom's_Bader_charge_e": -0.07, "adatom's_Hirshfeld_moment_muB": 0.0, "change_in_the_work_function_eV": 0.07, "atoms_around_the_adatom_A": "Sb 0.00 0.00 0.00; N 0.00 0.00 -2.28; Mo 1.55 1.55 -2.08; Mo -1.55 -1.55 -2.08; Mo 1.49 -1.49 -2.20; Mo -1.49 1.49 -2.20"}}, "clean_surface": {"work_function_eV": {"rev-vdW-DF2": 4.14, "r²SCAN+rVV10": 3.77, "RPBE": 3.64}, "top_layer's_d_band_centre_from_the_Fermi_level_eV": {"rev-vdW-DF2": {"Mo": -0.27}}, "largest_Hirshfeld_moment_of_an_atom_muB": {"rev-vdW-DF2": 0.0, "r²SCAN+rVV10": 0.51, "RPBE": 0.0}}, "free_atom": {"moment_muB": {"rev-vdW-DF2": 3.0, "r²SCAN+rVV10": 3.0, "RPBE": 3.0}}, "notes_on_the_results": {"doubts": ["The clean slab is magnetic in r²SCAN+rVV10 (up to 0.51 μB on an atom), but not in rev-vdW-DF2 and RPBE. That magnetism may be an error of the functional, which its values then carry."]}, "run_times": ["r²SCAN+rVV10 relaxation of a clean slab (96 atoms): 3,805 s on 16 vCPUs (AMD EPYC).", "rev-vdW-DF2 relaxation of a clean slab, 2 runs (96 atoms): 217 to 707 s each on 16 vCPUs (AMD EPYC).", "search for sites and paths on the learned potential PET-MAD-S v1.6.0 (97 atoms): 263 s on 8 vCPUs (AMD EPYC).", "rev-vdW-DF2 single points that steer the search in the DFT code, 2 runs (97 atoms): 277 to 469 s each on 16 vCPUs (AMD EPYC 9755, Intel Xeon).", "search for sites and paths on the learned potential PET-OMAD-S v1.0.0, corrected to the DFT points so far, 2 runs (97 atoms): 148 to 219 s each on 8 vCPUs (AMD EPYC, Intel Xeon).", "rev-vdW-DF2 points that settle a minimum, and its search for lower states, in the DFT code, 2 runs (97 atoms): 492 to 592 s each on 16 vCPUs (AMD EPYC).", "rev-vdW-DF2 points that settle a saddle, and its search for lower states, in the DFT code (97 atoms): 2,273 s on 16 vCPUs (Intel Xeon).", "rev-vdW-DF2 single point of a clean slab, with the search for lower states, in the DFT code (96 atoms): 525 s on 16 vCPUs (AMD EPYC).", "rev-vdW-DF2 states of a free atom in the DFT code (1 atoms): 109 s on 8 vCPUs (Intel Xeon).", "rev-vdW-DF2 single points for the adatom's vibrations in the DFT code, 2 runs (97 atoms): 250 to 329 s each on 16 vCPUs (AMD EPYC).", "r²SCAN+rVV10 single point of a clean slab, with the search for lower states, in the DFT code (96 atoms): 1,159 s on 16 vCPUs (AMD EPYC).", "r²SCAN+rVV10 states of a free atom in the DFT code (1 atoms): 122 s on 8 vCPUs (AMD EPYC).", "r²SCAN+rVV10 points that settle a minimum, and its search for lower states, in the DFT code (97 atoms): 1,045 s on 32 vCPUs (AMD EPYC).", "r²SCAN+rVV10 points that settle a saddle, and its search for lower states, in the DFT code (97 atoms): 1,046 s on 32 vCPUs (AMD EPYC).", "RPBE relaxation of a clean slab, 2 runs (96 atoms): 234 to 774 s each on 16 vCPUs (AMD EPYC).", "RPBE single point of a clean slab, with the search for lower states, in the DFT code (96 atoms): 645 s on 16 vCPUs (AMD EPYC).", "RPBE states of a free atom in the DFT code (1 atoms): 24 s on 8 vCPUs (Intel Xeon).", "RPBE points that settle a minimum, and its search for lower states, in the DFT code (97 atoms): 547 s on 16 vCPUs (AMD EPYC).", "RPBE points that settle a saddle, and its search for lower states, in the DFT code (97 atoms): 2,293 s on 16 vCPUs (Intel Xeon)."]}